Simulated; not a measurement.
{"formula": "CaMgAu2", "space_group": "R-3m", "property": "Bader charges", "method": {"name": "r²SCAN, with Bader's analysis of the density", "program": "our DFT code", "known_error": "In our tests on over 100 crystals, our DFT code's and VASP's mean charges of an element differed by 0.01 e in the median, and by about 0.3 e at most, in perchlorates, where our DFT code's match a calculation with all the electrons."}, "notes": ["A Bader charge is not an oxidation state: in a salt it's usually smaller, and in an alloy it also counts how the atoms share the space.", "Our own script averages the atoms' charges, and gives any maximum of the density on a bond between two like atoms of a non-metal or metalloid to those atoms.", "Electrons between the atoms, as in an electride, count as an atom's unless the density has a maximum there.", "The values leave out spin–orbit coupling."], "caution": "The crystal's structure or ground state is in some doubt; see the notes after the results.", "values": {"mean_charges_e": {"Ca": 1.43, "Mg": 1.53, "Au": -1.48}, "mean_basin_volumes_Å3": {"Ca": 13.9, "Mg": 7.2, "Au": 33.6}}, "structure": {"cell": {"a": 4.659, "c": 14.086}, "sites": [["Ca", "3a", 0, 0, 0], ["Mg", "3b", 0, 0, 0.5], ["Au", "6c", 0, 0, 0.215]], "relaxed_in": "r²SCAN", "starting_structure": "a calculated one from the Alexandria database"}, "ground_state": {"method": "r²SCAN", "program": "our DFT code", "energy_above_hull_meV_per_atom": 36, "magnetic_order": "none"}, "notes_on_the_results": {"notes": ["The remaining notes are on the crystal's structure and ground state.", "Another structure of this formula, one from Alexandria in space group P4/mmm, lies 6 meV per atom below the crystal."]}, "run_times": {"this_property": ["Our DFT code, r²SCAN single point with Bader charges (4 atoms, 14×14×14 k-mesh): 17 s on 4 vCPUs (AMD EPYC)."]}}